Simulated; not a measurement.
{"formula": "HfZr3O8", "space_group": "I-42m", "property": "point defect", "of": {"defect": "N on O's site", "site": ["O", "8i", 0.2501, 0.2501, 0.8487]}, "method": {"name": "HSE06 supercell at one k-point, with the atoms relaxed from where r²SCAN left them after a search in PBEsol, and corrected for its size, with r²SCAN's changes of energy in a larger supercell of 144 atoms", "program": "VASP 6.6.1, with our DFT code for the band gap and the permittivities, and pydefect 0.10.1 for the correction", "known_error": "Only two deep acceptors' levels were checked, which were 0.06 and 0.13 eV deeper than measured; those tests had no larger supercell and no relaxation in the hybrid."}, "notes": ["The remaining notes are on the crystal's structure and ground state.", "The gap in r²SCAN is typically 20 to 30% too narrow, by our tests."], "caution": "Some of these results are doubtful; see the notes after them.", "structure": {"cell": {"a": 5.084, "c": 10.444}, "sites": [["Hf", "2a", 0, 0, 0], ["Zr", "2b", 0, 0, 0.5], ["Zr", "4d", 0, 0.5, 0.25], ["O", "8i", 0.2487, 0.2487, 0.098], ["O", "8i", 0.2501, 0.2501, 0.8487]], "relaxed_in": "r²SCAN", "starting_structure": "an ordered model of a disordered alloy, made by putting other elements into a structure from the Materials Project or the Crystallography Open Database and relaxing it with the learned potential PET-OMat"}, "values": {"host_band_gap_eV": 5.84, "stable_charges": [3, 1, -1], "further_charges_may_be_stable": true, "transition_levels": [{"charges": "+3/+1", "above_valence_band_eV": 1.99, "below_conduction_band_eV": 3.85}, {"charges": "+1/-1", "above_valence_band_eV": 2.46, "below_conduction_band_eV": 3.38}]}, "ground_state": {"method": "r²SCAN", "program": "our DFT code", "energy_above_hull_meV_per_atom": 32, "magnetic_order": "none"}, "notes_on_the_results": {"notes": ["Charges from +3 to −1 were calculated, in a supercell of 60 atoms whose images lie 9.6 Å apart. There, at one mean-value k-point, away from Γ, VASP relaxed 55 defect structures with PBEsol, and then, with r²SCAN, the best at each charge that the defect held. A relaxation stops, often at its first step in the second functional, once it is predicted to gain under 4 meV more in the first or 8 meV in the second, and that gain is counted. One that runs out of steps may have up to 50 meV left. The size correction (after Kumagai and Oba) uses a static permittivity of 18 to 86 by axis. Each of two sites of O had its own search through the charges. The numbers here are for the site O2, on which the defect costs least in r²SCAN, to within 0.05 eV, at a charge of +1.", "VASP then relaxed the perfect cell and five of the defect's structures in HSE06, on the same lattice. The perfect cell's atoms hardly moved. The valence-band top is the perfect cell's highest level, moved by r²SCAN's step from its k-point to the true top. The gap of 5.84 eV is HSE06's by our DFT code on r²SCAN's structure, plus the 0.01 eV by which relaxing widened it at the cell's k-point. These values leave out spin–orbit coupling, which hardly changes the ground state's gap.", "With r²SCAN, VASP also relaxed the states that are stable or nearly so in a larger supercell, of 144 atoms whose images lie 12.0 Å apart, and corrected them likewise. That changed their energies by +0.12 eV at +3, −0.11 eV at +2, −0.13 eV at +1, +0.02 eV at 0 and −0.01 eV at −1. HSE06 wasn't run in that cell, and its energies at those charges are given the same changes. A still larger cell might move a level by up to as much again, either way.", "As the Fermi level rises through the gap, the defect's charge goes from +3 to +1, then −1. (+3/+1) lies 1.99 eV above the valence-band top and 3.85 eV below the conduction-band bottom. It takes more than one electron at once (negative U), and there the charge +2 lies 0.11 eV higher. (+1/−1) lies 2.46 eV above the valence-band top and 3.38 eV below the conduction-band bottom. It takes more than one electron at once (negative U), and there the charge 0 lies 0.92 eV higher.", "Counting from the valence-band top, the study from r²SCAN's energies, in HSE06's gap of 5.83 eV on r²SCAN's structure, has (+3/+1) at 1.85 eV; (+1/−1) at 2.33 eV.", "At a charge of −1, it has 3 Zr at 2.05 to 2.25 Å and 1 Hf at 2.25 Å, where O had 3 Zr at 2.07 to 2.39 Å and 1 Hf at 2.40 Å. At a charge of +1, it has 1 O at 1.46 Å, 3 Zr at 2.10 to 2.49 Å and 1 Hf at 2.56 Å, where O had 3 Zr at 2.07 to 2.39 Å and 1 Hf at 2.40 Å, and one O atom has moved 1.1 Å towards the defect's site. At a charge of +3, it has 2 O at 1.40 to 1.43 Å and 2 Zr at 2.12 to 2.24 Å, where O had 3 Zr at 2.07 to 2.39 Å and 1 Hf at 2.40 Å, and lies 1.5 Å off the site, and one O atom has moved 0.9 Å towards the defect's site.", "The defect's own relaxation in HSE06 gained 0.01 eV at +3, 0.01 eV at +2, 0.01 eV at +1, 0.01 eV at 0 and 0.00 eV at −1.", "The levels on the other site are only for information, and are from r²SCAN's energies in the first supercell, counted from HSE06's valence-band top. On O1 it costs 0.03 eV more in mid-gap, and has (+3/+1) at 2.04 eV; (+1/−1) at 2.25 eV.", "No charge more positive than +3 was calculated, though it may reach one, so a level may be missing. Only the nearest neighbours are listed, so longer bonds may be left out. An element's sites are numbered in the order in which the structure lists them.", "HSE06 often makes so wide a gap too narrow, by a few tenths of an eV or, in the widest, by over 2 eV, so levels may lie further from one edge or both than is given, and one just inside the true gap may be missed."]}, "run_times": {"this_property": ["Our DFT code, HSE06 single point with band energies (12 atoms, 75 k-points, bands at 7 k-points): 78 s on 16 vCPUs (AMD EPYC).", "Our DFT code, r²SCAN single point with band energies (12 atoms, 147 k-points, bands at 4 k-points): 10 s on 4 vCPUs (AMD EPYC).", "Our DFT code, r²SCAN DFPT Γ-point phonons, permittivity and Born charges with their ground state (12 atoms, 75 k-points, 75-point k-mesh for the density and further k-points of its own for the field's response): 21 s on 16 vCPUs (AMD EPYC).", "pydefect, finite-size charge corrections, 64 runs: 1 to 4 s each on 4 vCPUs (AMD EPYC), summing to 2.3 min.", "Its runs, timed or not, include those on the perfect crystal, and the semilocal search for the defect's structures."]}}